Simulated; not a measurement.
{"formula": "Cu3Au5", "space_group": "P4/mmm", "property": "relaxed structure and formation energy", "method": {"name": "r²SCAN", "program": "dft", "known_error": "On alloys and other crystals with few anions or none in our tests, it missed measured formation enthalpies by 0.05 eV per atom and volumes by 1.5% on average. Its competing phases and elements may have used any of our builds. Put on one zero, their energies agreed within 0.13 meV per atom in nine of ten, but about one magnetic run in fifty ended in another state."}, "notes": ["The values with spin–orbit coupling rest on a further run, with no atom moved. All the others leave it out.", "The hull is built from a list of measured and predicted phases of these elements, in the same method. Most of those were relaxed by a learned potential and then loosely by DFT, which in a few left the potential's cell as it was.", "In our tests the cohesive energies of 22 transition metals missed by 0.4 eV per atom on average, and a compound carries its elements' errors in proportion.", "The states at the Fermi level are averaged over about 0.1 eV.", "A label such as Cu1 counts that element's sites, in the structure's order.", "The formation energy is relative to fcc Cu and fcc Au.", "Our list of phases has no other structure of this formula, so none was compared."], "values": {"formation_energy_eV_per_atom": -0.048, "energy_above_hull_meV_per_atom": 0, "cohesive_energy_eV_per_atom": 3.65, "band_gap_eV": 0.0, "states_at_fermi_level_per_eV_per_atom": 0.28, "unenhanced_sommerfeld_coefficient_mJ_per_K2_per_mol_of_atoms": 0.67, "density_g_per_cm3": 15.94, "volume_Å3_per_atom": 15.31, "magnetic_order": "none", "formation_energy_with_spin_orbit_eV_per_atom": -0.057, "band_gap_with_spin_orbit_eV": 0.0, "states_at_fermi_level_with_spin_orbit_per_eV_per_atom": 0.29, "dimensions_of_bonding": 3, "is_polar": false, "nearest_neighbours_Å": {"Cu–Au": 2.68}, "neighbours": {"Cu1": "8 Au at 2.69 Å and 4 Cu at 2.85 Å [cuboctahedron]", "Cu2": "8 Au (4 at 2.68 and 4 at 2.70 Å) and 4 Cu at 2.85 Å [cuboctahedron]", "Au1": "8 Cu at 2.70 Å and 4 Au at 2.85 Å [cuboctahedron]", "Au2": "4 Cu at 2.68 Å and 8 Au (4 at 2.85 and 4 at 2.98 Å) [cuboctahedron]", "Au3": "4 Cu at 2.69 Å and 8 Au (4 at 2.85 and 4 at 2.98 Å) [cuboctahedron]"}, "lowest_mixture_of_other_formulas": [{"formula": "Cu2Au3", "space_group": "I4/mmm", "share_of_atoms": 0.625, "formation_energy_eV_per_atom": -0.05, "structure_is_from": "Alexandria"}, {"formula": "CuAu2", "space_group": "I4/mmm", "share_of_atoms": 0.375, "formation_energy_eV_per_atom": -0.046, "structure_is_from": "Alexandria"}], "energy_above_that_mixture_meV_per_atom": 0}, "structure": {"cell": {"a": 2.848, "c": 15.102}, "sites": [["Cu", "1a", 0, 0, 0], ["Cu", "2h", 0.5, 0.5, 0.3808], ["Au", "1b", 0, 0, 0.5], ["Au", "2g", 0, 0, 0.2634], ["Au", "2h", 0.5, 0.5, 0.1176]], "relaxed_in": "r²SCAN", "before_relaxation": {"source": "a calculated one from the Alexandria database", "space_group": "P4/mmm", "cell": {"a": 3.036, "c": 13.765}, "sites": [["Cu", "1a", 0, 0, 0], ["Cu", "2h", 0.5, 0.5, 0.3809], ["Au", "1b", 0, 0, 0.5], ["Au", "2g", 0, 0, 0.2632], ["Au", "2h", 0.5, 0.5, 0.1173]]}}, "notes_on_the_results": {"notes": ["DFT reaches this structure both by itself and after a learned potential has taken the relaxation's first steps. No distortion of lower symmetry was looked for, except any that an order of spins or orbitals brings, so the crystal may be unstable against one.", "No lower state came from starting with parallel spins."]}, "run_times": {"relaxation_and_ground_state": ["The learned potential PET-MAD, first guess at the structure, which DFT may not use (8 atoms): 11 s on 4 vCPUs (AMD EPYC).", "r²SCAN single point, 6 runs (8 atoms): from 8 s (64 k-points, spin-polarised) to 19 s (864 k-points) on 4 vCPUs (AMD EPYC), summing to 73 s.", "r²SCAN relaxation, 3 runs (8 atoms): from 9 s (128 k-points, 2 steps) to 17 s (324 k-points, 6 steps) on 4 vCPUs (AMD EPYC), summing to 42 s.", "r²SCAN single point with band energies (8 atoms, 392 k-points, bands at 175 k-points): 26 s on 4 vCPUs (AMD EPYC).", "r²SCAN single point with density of states (8 atoms, 162 k-points, 1,296-point k-mesh for the density of states): 15 s on 4 vCPUs (AMD EPYC).", "r²SCAN+SOC single point with density of states (8 atoms, 162 k-points, 1,296-point k-mesh for the density of states): 24 s on 16 vCPUs (AMD EPYC).", "Together these used 18 vCPU-minutes."]}}